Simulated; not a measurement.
{"formula": "YWN3", "space_group": "C2/c", "property": "Seebeck coefficient against doping and temperature", "of": {"carriers": "holes"}, "method": {"name": "Boltzmann equation at a constant relaxation time, on HSE06's bands with spin–orbit coupling, as our own script fitted them to its levels and r²SCAN's", "program": "The DFT code and BoltzTraP2 26.3.1"}, "notes": ["BoltzTraP2 interpolated the bands from 248 k-points that symmetry leaves distinct, and misses further points near the edges by about 1 meV.", "Each mass is that of one parabolic band with as many holes and the same conductivity or Seebeck coefficient.", "The values without an axis are for grains of all orientations side by side. In so low a symmetry the axes are the conductivity's principal ones, which are found anew at each doping and temperature.", "While one sign of carrier conducts, the coefficient depends on how the relaxation time changes with energy, and not on its length. The second set of values has scattering in proportion to the density of states, which in doped crystals missed measurements by more, nearly always falling short, and sometimes had the wrong sign.", "Doping only moves the Fermi level in the static crystal's bands, which is crude at 10²¹ per cm³. Phonon drag and polarons are left out, and whether the crystal can be so doped or so heated isn't calculated.", "The remaining notes are on the crystal's structure and ground state.", "The gap in r²SCAN is typically 20 to 30% too narrow, by our tests."], "caution": "Some of these results are doubtful; see the notes after them.", "structure": {"cell": {"a": 10.997, "b": 9.484, "c": 6.237, "beta": 111.24}, "sites": [["Y", "4e", 0, 0.0893, 0.25], ["Y", "4e", 0, 0.7059, 0.25], ["W", "8f", 0.2091, 0.4093, 0.2321], ["N", "8f", 0.1112, 0.1097, 0.6535], ["N", "8f", 0.133, 0.2417, 0.154], ["N", "8f", 0.143, 0.5011, 0.4436]], "relaxed_in": "r²SCAN", "starting_structure": "a calculated one from the Materials Project"}, "values": {"net_doping_per_cm3": [1e+18, 1e+19, 1e+20, 1e+21], "seebeck_coefficient_microvolt_per_K": {"300 K": [532, 335, 150, 40], "600 K": [633, 435, 245, 108], "900 K": [720, 522, 328, 166]}, "seebeck_coefficient_with_scattering_by_density_of_states_microvolt_per_K": {"300 K": [490, 293, 109, -50], "600 K": [571, 373, 179, 4], "900 K": [636, 438, 241, 57]}, "seebeck_coefficient_by_axis_microvolt_per_K": {"best conducting": {"300 K": [528, 330, 146, 35], "600 K": [624, 426, 235, 95], "900 K": [706, 508, 314, 150]}, "second": {"300 K": [528, 331, 149, 48], "600 K": [642, 445, 256, 130], "900 K": [740, 542, 349, 190]}, "third": {"300 K": [559, 362, 172, 49], "600 K": [658, 460, 268, 124], "900 K": [744, 546, 351, 184]}}, "conductivity_over_relaxation_time_1e18_per_ohm_m_s": {"300 K": [0.027, 0.27, 2.6, 14], "600 K": [0.02, 0.19, 1.8, 11], "900 K": [0.012, 0.12, 1.2, 8.5]}, "conductivity_over_relaxation_time_by_axis_1e18_per_ohm_m_s": {"best conducting": {"300 K": [0.055, 0.55, 5.1, 25], "600 K": [0.038, 0.38, 3.5, 20], "900 K": [0.022, 0.22, 2.1, 15]}, "second": {"300 K": [0.016, 0.15, 1.4, 7.9], "600 K": [0.011, 0.11, 1.1, 6.9], "900 K": [0.0076, 0.076, 0.73, 5.7]}, "third": {"300 K": [0.01, 0.11, 1.1, 7.9], "600 K": [0.0093, 0.093, 0.91, 6.4], "900 K": [0.0065, 0.065, 0.63, 5.1]}}, "fermi_level_below_the_valence_band_top_eV": {"300 K": [-0.1, -0.04, 0.04, 0.19], "600 K": [-0.26, -0.14, -0.02, 0.14], "900 K": [-0.47, -0.29, -0.11, 0.09]}, "conductivity_mass_in_electron_masses": {"300 K": [1.0, 1.0, 1.1, 2.1], "600 K": [1.4, 1.5, 1.5, 2.6], "900 K": [2.3, 2.3, 2.4, 3.3]}, "seebeck_mass_in_electron_masses": {"300 K": [1.3, 1.3, 1.3, 1.3], "600 K": [1.5, 1.5, 1.5, 2.0], "900 K": [1.9, 1.9, 2.0, 2.4]}, "highest_power_factor_over_relaxation_time_1e10_W_per_m_K2_s": {"300 K": 5.8, "600 K": 13, "900 K": 23}, "doping_at_that_power_factor_per_cm3": {"300 K": 1e+20, "600 K": 4e+20, "900 K": 1e+21}, "seebeck_coefficient_at_that_power_factor_microvolt_per_K": {"300 K": 150, "600 K": 154, "900 K": 166}, "gap_of_these_bands_eV": 3.36}, "ground_state": {"method": "r²SCAN", "program": "dft", "energy_above_hull_meV_per_atom": 14, "magnetic_order": "none"}, "notes_on_the_results": {"notes": ["The bands are r²SCAN's, corrected by a fit to HSE06's own levels at 36 k-points. Near the edges the fit misses a point that is left out of it by about 6 meV, on average.", "The bands have a gap of 3.36 eV, against a gap of 2.69 eV in r²SCAN with spin–orbit coupling.", "Within 0.3 eV of their top, the valence bands have maxima at Γ (one valley) and at a point near k = (0.37, 0, 0.07) (2 valleys, 0.22 eV lower). Here k is in the reciprocal axes of the conventional cell. Valleys with a barrier of under 15 meV between them count as one.", "The highest power factor is sought among the dopings of 10¹⁷ to 10²¹ per cm³ that give the coefficient the carriers' own sign, and leave the Fermi level within 0.5 eV of the gap. At 900 K it is still rising at one of those limits.", "The remaining notes are on the crystal's structure and ground state.", "The crystal lies 14 meV per atom above another structure of this formula, one from our own calculations in space group Pnma."], "on_the_method": {"known_error": "In our only tests with gaps over 1 eV in r²SCAN, on three oxides and TiCoSb, whose gaps reach 2.2 eV, it fell short of all 14 measured coefficients, typically by a third."}}, "run_times": {"this_property": ["r²SCAN+SOC single point with band energies, 7 runs (20 atoms, 36 k-points): from 14 s (bands at 6 k-points) to 53 s (bands at 91 k-points) on 16 vCPUs (AMD EPYC), summing to 3.5 min.", "Gaussian-process model of a hybrid's correction to the bands, 3 runs: 2 s each on 4 vCPUs (AMD EPYC), summing to 6 s.", "HSE06+SOC single point with band energies, 2 runs (20 atoms, 12 k-points, light settings): 3.9 min (bands at 18 k-points) and 4.0 min (bands at 12 k-points) on 16 vCPUs (AMD EPYC).", "BoltzTraP2, band interpolation and Boltzmann transport (20 atoms, 15 bands, 248 irreducible k-points): 6 s on 4 vCPUs (AMD EPYC).", "BoltzTraP2, band interpolation and search for valleys (20 atoms, 15 bands, 248 irreducible k-points): 3 s on 4 vCPUs (AMD EPYC).", "Together these used 3.1 vCPU-hours."]}}